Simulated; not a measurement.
{"formula": "C10H20O2Si", "space_group": "P-1", "property": "band gap", "method": {"name": "HSE06, without phonons or spin–orbit coupling, but for the values that name the coupling", "program": "dft", "known_error": "In our tests on crystals of molecules or rare-gas atoms, HSE06's gap was 2 to 4.6 eV narrower than our G₀W₀'s and 3.8 narrower than one measured band gap, though 0.3 above one edge of absorption."}, "notes": ["Coordinates of k are in the reciprocal axes of the conventional cell."], "values": {"band_gap_eV": 6.75, "gap_type": "indirect", "valence_top_at": "zone-boundary point k = (0.5, 0, −0.5)", "conduction_bottom_at": "Γ", "least_direct_gap_eV": 6.82, "least_direct_gap_at": "Γ", "band_gap_with_spin_orbit_eV": 6.75}, "structure": {"cell": {"a": 5.038, "b": 9.949, "c": 11.018, "alpha": 107.26, "beta": 97.96, "gamma": 97.78}, "sites": [["H", "2i", 0.0598, 0.0232, 0.3517], ["H", "2i", 0.0592, 0.3978, 0.6083], ["H", "2i", 0.1041, 0.8456, 0.4511], ["H", "2i", 0.0964, 0.8974, 0.972], ["H", "2i", 0.1987, 0.4663, 0.9416], ["H", "2i", 0.2095, -0.0172, 0.2138], ["H", "2i", 0.2318, 0.2703, 0.3896], ["H", "2i", 0.1913, 0.7033, 0.7155], ["H", "2i", 0.25, 0.0991, 0.8954], ["H", "2i", 0.2214, 0.5734, 0.4878], ["H", "2i", 0.208, 0.7294, 0.2037], ["H", "2i", 0.3622, 0.2214, 0.2462], ["H", "2i", 0.3173, 0.1986, 0.5691], ["H", "2i", 0.3506, 0.8273, 0.5714], ["H", "2i", 0.3703, -0.0166, 0.7693], ["H", "2i", 0.4401, 0.3883, 0.0681], ["H", "2i", 0.4129, 0.8634, 0.9316], ["H", "2i", 0.4775, 0.5297, 0.3239], ["H", "2i", 0.4634, 0.3123, 0.8044], ["H", "2i", 0.5117, 0.9262, 0.3832], ["Si", "2i", 0.0683, 0.4147, 0.1625], ["C", "2i", 0.0714, 0.047, 0.2617], ["C", "2i", 0.0537, 0.7381, 0.7831], ["C", "2i", 0.1771, 0.2085, 0.2866], ["C", "2i", 0.1642, 0.625, 0.4157], ["C", "2i", 0.2099, 0.9903, 0.8271], ["C", "2i", 0.2085, 0.8738, 0.892], ["C", "2i", 0.2701, 0.789, 0.4675], ["C", "2i", 0.2915, 0.5676, 0.2943], ["C", "2i", 0.3825, 0.7016, 0.2566], ["C", "2i", 0.4848, 0.8175, 0.3881], ["O", "2i", 0.211, 0.54, 0.8985], ["O", "2i", 0.2398, 0.364, 0.0434]], "relaxed_in": "r²SCAN+rVV10", "starting_structure": "a measured one from the Crystallography Open Database"}, "ground_state": {"method": "r²SCAN+rVV10", "program": "dft", "energy_above_hull_meV_per_atom": 123, "band_gap_eV": 5.71, "magnetic_order": "none"}, "notes_on_the_results": {"notes": ["Spin–orbit coupling doesn't change the gap in r²SCAN on this structure, and so is taken not to change HSE06's.", "The remaining notes are on the crystal's structure and ground state.", "Its volume ends 11% smaller and its cell's c ends 7% shorter than in the measured structure from which it began. The calculation leaves out thermal and zero-point expansion."]}, "run_times": {"this_property": ["HSE06 single point with band energies (66 atoms, 16 k-points, bands at 5 k-points): 37 s on 32 vCPUs (Intel Xeon).", "r²SCAN single point, 2 runs (66 atoms): 8 s (20 k-points) and 21 s (84 k-points) on 16 vCPUs (AMD EPYC).", "r²SCAN single point with band energies, 3 runs (66 atoms, 20 k-points): from 9 s (bands at 15 k-points) to 20 s (bands at 69 k-points) on 16 vCPUs (AMD EPYC), summing to 41 s.", "r²SCAN+SOC single point with band energies (66 atoms, 20 k-points, with a search for the band edges over many further k-points): 24 s on 16 vCPUs (AMD EPYC).", "Together these used 45 vCPU-minutes.", "Of these, the runs added for a study of the band edges with spin–orbit coupling (methods run: r²SCAN, r²SCAN+SOC) used 25 vCPU-minutes.", "A calculation may also rest on runs that weren't added for it."]}}